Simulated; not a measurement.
{"material": "amorphous SiO₂/largely crystalline HfO₂ with an oxide layer of 50% La and 50% Pa", "family": "dipole layers between amorphous silica and largely crystalline hafnia", "design": {"dopant": "La", "codopant": "Pa", "share": 50}, "added_cations_1e14_per_cm2": {"La": 3.63, "Pa": 3.63}, "method": "Learned potentials made this structure. NEP89 quenched the two films, and PET-MAD relaxed them, and then, with every mass set to 25 u, melted the middle of the stack at 5000 K, held it at 3200 K for 4.5 ps, cooled it to 1400 K in 9 ps and then to 100 K, and relaxed it. r²SCAN at 500 eV (PAW, Γ point, dipole correction) then relaxed it for up to 12 steps, towards 0.12 eV/Å. Atoms tagged 0 stayed where the potentials put them, and those tagged 2 moved as one body. The undoped stacks' and crystalline oxides' values were calculated beforehand in the DFT code, with the same PAW files. A threshold shift is the vacuum step of a blank, which is the same stack with a layer of HfO₂, less this stack's.", "check_against_measurements": "This method missed its check: for six elements, differences between mean shifts were 0.32 V off, where 0.25 was allowed and predicting no change gives 0.44. That supports a large change's direction, and not its size. The other quantities are unchecked. No measured shift was compared for Pa.", "limits": "There is no silicon channel, gate metal or fixed charge, and the layer was put at the interface by hand. The potentials have no explicit long-range electrostatics. PET-MAD's energies favour large dipoles more than r²SCAN's do, so it probably exaggerates differences between layers. The slab's free faces can set its gap. The melt's height is fixed by an assumed volume for each oxide, which the added thickness mostly repeats.", "note": "This is one small glass. Its step scatters from glass to glass by 0.6 to 1.2 V, depending on the layer, so only the mean of many is a prediction. A state's shares are as the DFT code divides it among the atoms, and another division would give other shares.", "zero_of_the_shifts": "The blank only adds HfO₂ to HfO₂, which should shift nothing, yet its vacuum step lies 0.26 ± 0.05 V from that of the stack with no layer, for an unknown cause. So the zero of these shifts is unsure by about that much, and those from the blank were mostly more negative than the measured ones.", "threshold_shift_of_all_cells_V": {"mean": -0.387, "standard_error": 0.07, "cells": 128, "mean_from_the_stack_with_no_layer": -0.122}, "r2SCAN": {"vacuum_step_hafnia_less_silica_eV": -0.883, "slab_gap_eV": 2.751, "highest_filled_state_shares": {"O": 0.96, "Si": 0.0, "Hf": 0.04, "La": 0.0, "Pa": 0.0}, "lowest_empty_state_shares": {"O": 0.12, "Si": 0.0, "Hf": 0.02, "La": 0.0, "Pa": 0.86}, "threshold_shift_V": -0.819, "largest_force_left_eV_per_angstrom": 0.118, "dopants": {"La": {"effective_coordination_number": 5.4, "oxygen_bond_angstrom": 2.437, "share_of_its_oxygens_on_Si": 0.43, "share_of_its_oxygens_on_Hf": 0.48}, "Pa": {"effective_coordination_number": 5.82, "oxygen_bond_angstrom": 2.207, "share_of_its_oxygens_on_Si": 0.25, "share_of_its_oxygens_on_Hf": 0.55}}, "Si_O_Si_bridges": 41, "oxygens_on_one_Si": 14, "O_O_bonds": 0}, "structure_from_the_learned_potentials": {"cell_angstrom": [10.5, 10.5, 29.0], "elements": "O O O O O Si Si Si Si O Si Si O O O O O O O O Si Si O O Si Si O O O O Si O O Si Si O O Si O O Si Si Si Si O Si O O O O O O Si Si O O O Si O O O O O Si O O O O O Si O O Hf O Hf Hf Hf Hf O O O O O O O O O O O Hf O O O O O O O O O O O O O O Hf Hf Hf O O O O O Hf Hf Hf O O O O O Hf Hf Hf Hf Hf Hf O Hf O Hf Hf O O O O O Hf Hf O O Hf O O O La Pa O O O O O O La Pa O La Pa Pa La O O O O O O O O O", "tags": "011010011110010011100101011000111100001111111011100001110000000000111001221111211121211221222121121212211212212121211212122122221122111121222112111111111111111111111111", "positions_angstrom": [[1.5, 6.109, 8.426], [7.91, 5.015, 10.426], [0.951, 10.396, 10.988], [9.453, 1.032, 5.099], [10.209, 2.573, 14.785], [4.208, 8.184, 6.104], [9.647, 2.476, 5.894], [7.421, 7.996, 13.034], [9.446, 4.801, 17.919], [3.42, 9.433, 10.228], [7.021, 4.19, 9.333], [3.072, 6.487, 8.292], [7.533, 4.379, 7.795], [9.786, 1.073, 12.366], [8.498, 3.562, 5.48], [2.8, 2.696, 7.418], [2.512, 1.621, 9.795], [0.384, 2.589, 10.523], [9.53, 5.308, 12.567], [9.347, 2.106, 7.457], [7.524, 4.675, 6.209], [8.938, 6.043, 11.199], [7.769, 8.031, 7.538], [7.352, 1.798, 12.156], [6.704, 9.218, 7.567], [0.306, 7.118, 8.775], [5.484, 4.664, 9.508], [3.265, 4.152, 5.334], [8.193, 6.123, 5.824], [9.105, 8.671, 5.298], [2.013, 2.833, 10.787], [8.99, 3.224, 17.672], [9.295, 0.621, 9.621], [6.275, 1.858, 10.972], [9.963, 10.041, 5.61], [0.976, 9.902, 5.091], [5.645, 8.907, 6.382], [2.952, 1.328, 8.282], [5.656, 0.388, 10.778], [2.821, 4.132, 10.182], [4.14, 5.073, 10.3], [1.829, 9.069, 10.553], [10.306, 1.082, 10.827], [5.25, 4.034, 12.59], [8.358, 7.463, 11.768], [2.338, 2.895, 5.861], [1.634, 6.786, 20.246], [3.688, 6.551, 9.789], [4.538, 5.332, 11.864], [3.351, 7.867, 7.457], [0.69, 3.065, 5.729], [9.98, 10.101, 7.232], [4.397, 5.188, 5.972], [4.796, 10.117, 9.645], [5.816, 9.077, 8.938], [6.969, 10.333, 20.102], [5.934, 4.643, 5.769], [2.359, 10.478, 5.706], [3.961, 5.355, 7.54], [3.424, 9.337, 5.284], [2.252, 0.192, 7.338], [2.692, 1.472, 5.111], [4.458, 0.77, 8.546], [8.807, 7.499, 6.431], [10.143, 7.243, 7.294], [4.354, 6.725, 5.357], [1.033, 8.491, 9.256], [9.936, 6.484, 9.98], [6.994, 2.593, 9.697], [9.003, 0.622, 8.014], [7.481, 0.161, 7.584], [1.734, 8.088, 11.817], [4.011, 5.034, 23.48], [5.161, 3.284, 23.905], [1.109, 6.982, 16.541], [3.143, 10.211, 15.394], [2.2, 5.024, 19.458], [5.245, 9.993, 18.875], [10.41, 3.293, 23.909], [6.997, 1.973, 14.943], [4.143, 4.676, 19.353], [6.249, 3.402, 17.703], [2.718, 3.291, 23.856], [6.797, 3.21, 20.231], [5.481, 5.035, 22.091], [8.857, 0.091, 16.032], [2.743, 7.992, 15.64], [5.48, 8.536, 22.089], [10.407, 10.292, 23.904], [7.475, 2.094, 18.722], [7.965, 10.291, 23.855], [8.007, 8.54, 21.897], [5.482, 1.538, 22.086], [6.168, 5.973, 17.499], [2.716, 10.288, 23.852], [3.995, 10.304, 17.317], [6.489, 8.648, 17.558], [2.76, 1.543, 21.897], [1.084, 10.325, 20.187], [2.758, 8.542, 21.892], [5.91, 8.039, 12.537], [5.158, 10.287, 23.902], [5.155, 6.785, 23.904], [7.931, 9.461, 13.607], [9.489, 5.984, 14.56], [1.346, 10.293, 22.379], [9.023, 9.96, 20.248], [8.009, 5.039, 21.9], [10.406, 6.789, 23.905], [2.715, 6.1, 17.542], [7.964, 6.793, 23.855], [2.381, 2.023, 17.871], [6.599, 3.287, 22.38], [4.38, 2.094, 17.255], [1.349, 3.293, 22.381], [4.439, 3.848, 13.945], [4.138, 8.079, 18.816], [8.01, 1.542, 21.898], [9.144, 0.917, 18.947], [7.968, 3.29, 23.856], [7.716, 7.223, 18.447], [4.008, 8.536, 23.478], [9.259, 8.54, 23.483], [6.055, 4.874, 19.367], [6.595, 6.787, 22.38], [9.262, 5.039, 23.484], [2.714, 6.792, 23.848], [4.014, 1.537, 23.48], [1.215, 0.165, 15.482], [2.7, 1.443, 19.813], [6.597, 10.288, 22.379], [0.23, 8.542, 22.093], [9.358, 6.163, 16.893], [0.514, 4.835, 18.285], [2.82, 9.769, 13.509], [4.632, 1.642, 19.251], [9.262, 1.542, 23.484], [2.253, 8.61, 19.609], [0.232, 1.546, 22.093], [2.76, 5.037, 21.895], [1.344, 6.791, 22.376], [4.978, 6.346, 15.094], [1.242, 8.463, 17.922], [0.23, 5.041, 22.091], [2.252, 3.385, 14.553], [8.573, 2.664, 13.589], [10.468, 7.745, 14.926], [0.905, 5.33, 15.19], [5.09, 2.839, 11.513], [6.739, 4.266, 13.145], [2.197, 2.806, 12.373], [3.608, 10.106, 20.073], [0.084, 1.383, 17.037], [6.086, 4.385, 15.527], [8.315, 5.302, 18.972], [3.836, 7.743, 13.081], [4.468, 7.305, 16.852], [7.013, 10.218, 15.496], [0.41, 9.602, 13.5], [6.348, 0.858, 17.516], [4.217, 3.94, 16.383], [8.206, 4.446, 15.176], [9.092, 8.464, 19.114], [3.763, 1.591, 15.38], [7.749, 7.012, 14.303], [6.569, 6.788, 20.047], [5.186, 9.335, 15.081], [1.693, 3.215, 20.257]]}, "structure_after_r2SCAN": {"cell_angstrom": [10.5, 10.5, 29.0], "elements": "O O O O O Si Si Si Si O Si Si O O O O O O O O Si Si O O Si Si O O O O Si O O Si Si O O Si O O Si Si Si Si O Si O O O O O O Si Si O O O Si O O O O O Si O O O O O Si O O Hf O Hf Hf Hf Hf O O O O O O O O O O O Hf O O O O O O O O O O O O O O Hf Hf Hf O O O O O Hf Hf Hf O O O O O Hf Hf Hf Hf Hf Hf O Hf O Hf Hf O O O O O Hf Hf O O Hf O O O La Pa O O O O O O La Pa O La Pa Pa La O O O O O O O O O", "tags": "011010011110010011100101011000111100001111111011100001110000000000111001221111211121211221222121121212211212212121211212122122221122111121222112111111111111111111111111", "positions_angstrom": [[1.5, 6.109, 8.426], [7.907, 4.869, 10.423], [0.981, 10.387, 10.944], [9.453, 1.032, 5.099], [10.306, 2.529, 14.703], [4.208, 8.184, 6.104], [9.647, 2.476, 5.894], [7.456, 7.827, 13.003], [9.603, 4.929, 17.774], [3.408, 9.393, 10.182], [6.991, 4.121, 9.298], [3.072, 6.487, 8.292], [7.533, 4.379, 7.795], [9.831, 1.022, 12.342], [8.498, 3.562, 5.48], [2.8, 2.696, 7.418], [2.517, 1.619, 9.792], [0.385, 2.574, 10.514], [9.58, 5.079, 12.502], [9.347, 2.106, 7.457], [7.524, 4.675, 6.209], [8.976, 5.868, 11.162], [7.769, 8.031, 7.538], [7.463, 1.832, 12.0], [6.704, 9.218, 7.567], [0.288, 7.085, 8.774], [5.472, 4.637, 9.459], [3.265, 4.152, 5.334], [8.193, 6.123, 5.824], [9.105, 8.671, 5.298], [2.015, 2.823, 10.781], [9.28, 3.328, 17.602], [9.295, 0.606, 9.615], [6.282, 1.821, 10.936], [9.963, 10.041, 5.61], [0.976, 9.902, 5.091], [5.645, 8.907, 6.382], [2.952, 1.328, 8.282], [5.629, 0.358, 10.791], [2.815, 4.132, 10.186], [4.146, 5.056, 10.264], [1.823, 9.042, 10.525], [10.327, 1.053, 10.8], [5.247, 4.013, 12.562], [8.451, 7.266, 11.807], [2.338, 2.895, 5.861], [1.756, 6.961, 20.044], [3.693, 6.544, 9.784], [4.599, 5.318, 11.8], [3.351, 7.867, 7.457], [0.69, 3.065, 5.729], [9.98, 10.101, 7.232], [4.397, 5.188, 5.972], [4.786, 10.102, 9.634], [5.816, 9.068, 8.933], [7.077, 10.423, 19.926], [5.934, 4.643, 5.769], [2.359, 10.478, 5.706], [3.961, 5.355, 7.54], [3.424, 9.337, 5.284], [2.252, 0.192, 7.338], [2.692, 1.472, 5.111], [4.458, 0.77, 8.546], [8.807, 7.499, 6.431], [10.143, 7.243, 7.294], [4.354, 6.725, 5.357], [0.983, 8.467, 9.258], [9.935, 6.363, 9.94], [6.896, 2.518, 9.584], [9.003, 0.622, 8.014], [7.481, 0.161, 7.584], [1.701, 8.064, 11.79], [4.119, 5.202, 23.24], [5.269, 3.451, 23.664], [1.211, 7.009, 16.456], [3.38, 10.285, 15.148], [2.388, 5.204, 19.301], [5.37, 10.146, 18.744], [10.519, 3.46, 23.668], [7.41, 1.711, 14.748], [4.3, 4.761, 19.185], [6.489, 3.561, 17.428], [2.827, 3.458, 23.615], [6.909, 3.342, 19.99], [5.59, 5.202, 21.85], [9.089, -0.224, 15.996], [2.792, 8.059, 15.451], [5.589, 8.704, 21.848], [10.516, 10.459, 23.663], [7.635, 2.252, 18.505], [8.074, 10.458, 23.614], [8.116, 8.707, 21.656], [5.59, 1.705, 21.846], [6.256, 6.139, 17.27], [2.825, 10.455, 23.611], [4.134, 10.093, 17.112], [6.638, 8.766, 17.378], [2.869, 1.71, 21.656], [1.199, 10.49, 19.934], [2.867, 8.709, 21.651], [5.992, 7.922, 12.405], [5.266, 10.454, 23.661], [5.264, 6.952, 23.663], [8.054, 9.244, 13.579], [9.604, 5.936, 14.48], [1.455, 10.46, 22.138], [9.148, 10.032, 20.067], [8.118, 5.206, 21.659], [10.515, 6.956, 23.664], [2.919, 6.28, 17.416], [8.073, 6.96, 23.614], [2.539, 2.04, 17.563], [6.708, 3.454, 22.139], [4.605, 2.264, 17.023], [1.458, 3.46, 22.14], [4.426, 3.984, 13.909], [4.314, 8.177, 18.794], [8.119, 1.71, 21.658], [9.213, 0.972, 18.754], [8.076, 3.458, 23.615], [7.873, 7.332, 18.224], [4.117, 8.703, 23.237], [9.368, 8.707, 23.242], [6.199, 5.02, 19.145], [6.704, 6.954, 22.139], [9.371, 5.206, 23.243], [2.823, 6.959, 23.607], [4.122, 1.704, 23.239], [1.485, 0.39, 15.221], [2.802, 1.609, 19.556], [6.706, 10.455, 22.138], [0.339, 8.709, 21.852], [9.386, 6.257, 16.714], [0.678, 5.211, 18.052], [3.008, 9.772, 13.305], [4.749, 1.756, 19.005], [9.371, 1.709, 23.243], [2.402, 8.77, 19.416], [0.341, 1.713, 21.852], [2.868, 5.204, 21.654], [1.453, 6.958, 22.135], [4.995, 6.484, 14.97], [1.369, 8.56, 17.727], [0.339, 5.208, 21.85], [2.301, 3.295, 14.565], [8.709, 2.722, 13.448], [10.555, 7.7, 14.788], [0.954, 5.277, 15.122], [5.102, 2.794, 11.519], [6.744, 4.234, 13.122], [2.214, 2.769, 12.36], [3.715, 10.297, 19.882], [0.171, 1.305, 16.862], [6.185, 4.79, 15.362], [8.448, 5.407, 18.806], [3.886, 7.694, 12.954], [4.519, 7.612, 16.749], [7.193, 10.146, 15.425], [0.49, 9.616, 13.462], [6.474, 0.968, 17.342], [4.326, 4.059, 16.301], [8.33, 4.386, 15.087], [9.24, 8.546, 18.931], [4.164, 1.595, 15.188], [7.682, 6.793, 14.283], [6.719, 6.925, 19.82], [5.33, 9.258, 14.946], [1.798, 3.387, 19.98]]}, "run_times": ["melt and quench of 2 cells with the learned potential PET-MAD, 64 runs (168 atoms): 1,933 to 6,230 s each on 4 vCPUs (AMD EPYC, Intel Xeon).", "r²SCAN relaxation, 128 runs (168 atoms): 371 to 2,107 s each on 16 vCPUs (AMD EPYC, Intel Xeon).", "HSE06 single point, 4 runs (168 atoms): 621 to 896 s each on 16 vCPUs (AMD EPYC, Intel Xeon)."]}